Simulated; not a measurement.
{"kind": "the pinning of a ferroelectric domain wall by a point defect", "material": "Hf₀.₅Zr₀.₅O₂ (ordered, in planes that alternate along c)", "phase": "the polar orthorhombic phase (Pca2₁), with its long axis a, its polar and spacer layers of oxygen stacked along b, and its polar axis c. Its non-polar parent is taken as the cubic fluorite", "condition": "on its own relaxed lattice", "wall": "180° wall on (010), with the tetragonal pattern kept and the polar layers in register", "domains": "B is A under the operation (−a,b,−c) about a cation's site of the cubic fluorite. The tetragonal pattern is the oxygen columns' alternating shift along a.", "route": "As the wall moves, each oxygen stays within its own tetrahedron of cations.", "defect": "Al in place of Hf paired with a vacancy of O, with a charge of +1", "site": "at (0, 0, 0) and (0.25, −0.25, −0.25) of the non-polar parent's cell. The oxygen's site has 3 cation neighbours in A and 3 in B", "method": "Plane-wave PAW DFT at 0 K, with no applied field and no zero-point energy, in our DFT code, whose builds are named with the runs below. The main method is r²SCAN+rVV10, on whose forces the structures were relaxed. The periodic cell has 216 sites and two walls, and is 45 Å long. Its vectors are held at the clean cell's, midway through a step. The defect repeats every 7.3 Å along the wall, one to 53 Å², and every energy is for that area. A uniform background balances its charge, with no correction. Its images make a charged sheet, whose field can attract a wall that is more polarisable than a domain. One wall was put at 4 places, 5.0 Å apart. At each, the defect began on its own site, wherever the switching had carried that, and its diffusion wasn't searched. Deep in a domain the defect lies 13.3 Å or more from either wall. Each time DFT relaxed it, the learned potential PET-MAD then relaxed 11 shaken copies, and DFT tried the lowest other forms that it found, and those from the wall's other places, if any. PET-MAD also relaxed up to 24 starts each time with one nearby oxygen moved by about 1 Å. DFT tried up to three low forms from those, and any like forms from the other places, short of a hop, which lowered 1 of the 6 structures, by up to 0.02 eV. Switching carries one part of the defect along, and a wall that leaves it behind wasn't calculated. A wall's stated distance leaves out any slide or lean of under a fifth of a step. At its lowest place, the host's moves and any empty site count from a clean cell whose wall lies only about there, which can shift them by 0.1 Å or more. A climbing elastic band joins each place to the next. It began on the clean wall's path, and on another too where PET-MAD found a lower one from other orders of the moving rows. The values in r²SCAN, PBEsol, LDA and HSE06 are single points on the main method's structures, stretched to each one's own lattice, which tend to agree better than separate relaxations would. At this wall the LDA can favour the form halfway through a step, where it usually has no point. So its barriers, which count from a band's ends, can lie far under its highest climbs, as they did by 21 to 69% in three alloys that are rich in Zr. Our DFT code's energies are on a shifted 2×2×1 k-mesh, at a cutoff of 540 eV (510 in HSE06). Its search for lower electronic states was on for each of those points, which were closed shells, without spin.", "numerical_checks": "For 55 cases in AlN, GaN and ZnO, a cell of 1.5 or 2 times the area, with longer columns, changed 54 bindings by 0.012 eV on average (7% of their mean size, and 0.15 eV at most, though some under 0.04 eV rose by half or more), and one by 0.22 eV, or 46% (GaN's N vacancy with a charge of +3, which took another form in the wider cell). But the barrier through the defect, less the clean wall's, fell in 46 of the 47 that have one, on average by about 100% of its mean size, and in nine enough to change its sign. For three defects in PbTiO₃, at 2.25 times the area, those two changes were 27% and 87%. For six at HfO₂'s Pbca wall, at twice the area, they were 7% and 104%, and for a charged vacancy the second changed sign. At another of HfO₂'s (010) walls three bindings fell by 8 to 38%, most for a charged vacancy that had held the wall partway through a step. So barriers, and such bindings, hold only for the cell that is named. Other walls of fluorites, and the niobates, hadn't been compared so. In 16 cases VASP's bindings on the same structures differed by 4% on average. Three times as many shaken copies changed none of 15 defects in AlN, HfO₂ and PbTiO₃ by over 1 meV, but shakes can miss a lower form altogether. Only fluorites can have had such starts, and the method says if they did. ", "series": ["The 180° wall on (010), with the tetragonal pattern kept and the polar layers in register, moving so that each oxygen stays within its own tetrahedron of cations, in Hf₀.₅Zr₀.₅O₂ (ordered, in planes that alternate along c), on its own relaxed lattice, with a defect at (0, 0, 0) and (0.25, −0.25, −0.25) of the non-polar parent's cell, in a supercell of 216 sites, changing the defect", "The 180° wall on (010), with the tetragonal pattern kept and the polar layers in register, moving so that each oxygen stays within its own tetrahedron of cations, with Al in place of a cation paired with a vacancy of O, with a charge of +1, at (0, 0, 0) and (0.25, −0.25, −0.25) of the non-polar parent's cell, in a supercell of 216 sites, changing the crystal"], "lab_check": "No measured wall energy, barrier or binding energy was found for HfO₂ or ZrO₂, so these values are unchecked. Of the first twelve 180° walls calculated in Hf₀.₅Zr₀.₅O₂, the main method's lowest is the one that is locally Pbca, which is the one that has been imaged (PMC8814215). That is a weak test, since earlier calculations agree. A preprint's line scans find more La at two of HfO₂'s walls than in the domains (arXiv:2603.15041), and our mark, set beforehand, was that La paired with a vacancy binds by over 0.05 eV at more than half of the walls. It does so at four of the six that were calculated, one of them by only 0.07 eV, and the other two give no binding, since the vacancy hops. That too is weak, as it tests only a sign, and our rule for telling a hop was settled after those runs.", "doubts": ["Some of these results are doubtful; see the notes after them."], "frame": "The wall lies in the xy plane, with the domain A above it and B below, and a step moves it upwards, so that B grows. From the non-polar parent, A's cations are shifted against its anions towards +x, and B's towards −x, and at a 90° wall both towards +z as well. A row is a line of atoms along x.", "meanings": "The binding energy is how far the lowest of the wall's places lies below the defect deep in the domain that it prefers. It's about zero or negative for a defect that repels the wall. It's counted from the named site, and another may be far lower even in a domain. The highest climb is the largest rise from any place to a later one as the wall passes, where steps beyond those calculated are taken to have the clean barrier.", "binding_energy_eV": {"r²SCAN+rVV10": 0.279, "r²SCAN": 0.316, "PBEsol": 0.239, "LDA": 0.265, "HSE06": 0.351}, "energy_deep_in_B_less_that_deep_in_A_eV": {"r²SCAN+rVV10": -0.139, "r²SCAN": -0.134, "PBEsol": -0.072, "LDA": -0.075, "HSE06": -0.096}, "clean_wall's_barrier_eV": {"r²SCAN+rVV10": 0.141, "r²SCAN": 0.158, "PBEsol": 0.127, "LDA": 0.08, "HSE06": 0.145}, "highest_climb_to_pass_the_defect_upwards_and_downwards_eV": {"r²SCAN+rVV10": [0.419, 0.559], "r²SCAN": [0.473, 0.607], "PBEsol": [0.365, 0.437], "LDA": [0.344, 0.419], "HSE06": [0.496, 0.592]}, "agreement": "The methods agree on the sign of the defect's binding energy to the wall, and span 32% of the largest value. The methods agree on the sign of the highest climb to pass the defect, in the harder direction, less the clean wall's barrier, and span 31% of the largest value.", "as_the_wall_passes": {"states": ["defect deep in A", "wall 8.3 Å below the pair's middle", "top of band 1", "wall 1.5 Å below the pair's middle", "top of band 2", "wall 6.9 Å above the pair's middle", "defect deep in B"], "energies_eV": {"r²SCAN+rVV10": [0.0, -0.019, 0.024, -0.418, -0.127, -0.159, -0.139], "r²SCAN": [0.0, -0.017, 0.007, -0.45, -0.214, -0.251, -0.134], "PBEsol": [0.0, -0.012, 0.064, -0.31, -0.06, -0.103, -0.072], "LDA": [0.0, -0.018, 0.047, -0.339, 0.001, -0.025, -0.075], "HSE06": [0.0, -0.016, -0.001, -0.447, -0.243, -0.283, -0.096]}}, "in_r²SCAN+rVV10": {"clean_wall_energy_mJ_per_m2": 368, "single_domain": {"lattice_Å": {"a": 5.251, "b": 5.039, "c": 5.063}, "change_of_polarisation_as_the_wall_passes_by_Berry_phases_µC_per_cm2": 107.8}, "deep_in_A": {"Al in place of Hf": {"distances_to_the_nearest_counter_ions_Å": [1.91, 1.91, 1.96, 2.04, 2.04, 2.11, 3.33, 3.39], "Bader_charge": 2.59}, "a vacancy of O": {"distances_of_the_nearest_counter_ions_from_the_empty_site_Å": [2.27, 2.36, 2.38, 3.16]}, "from_the_first_part_to_the_second_Å": [-2.03, 0.55, -1.13], "furthest_move_of_a_host_atom": "O, by 0.36 Å"}, "deep_in_B": {"Al in place of Hf": {"distances_to_the_nearest_counter_ions_Å": [1.81, 1.87, 1.88, 1.89, 1.98, 3.06, 3.19, 3.51], "Bader_charge": 2.59}, "a vacancy of O": {"distances_of_the_nearest_counter_ions_from_the_empty_site_Å": [2.13, 2.41, 2.44, 3.25]}, "from_the_first_part_to_the_second_Å": [-0.56, 1.01, -2.14], "furthest_move_of_a_host_atom": "O, by 0.93 Å"}, "at_the_lowest_of_the_wall's_places": {"Al in place of Hf": {"distances_to_the_nearest_counter_ions_Å": [1.78, 1.8, 1.8, 1.82, 2.79, 2.82, 2.88, 3.24], "Bader_charge": 2.56}, "a vacancy of O": {"distances_of_the_nearest_counter_ions_from_the_empty_site_Å": [2.24, 2.52, 2.55, 2.64]}, "from_the_first_part_to_the_second_Å": [-1.55, 1.37, -1.64], "furthest_move_of_a_host_atom": "O, by 0.44 Å"}}, "from_the_last_filled_level_to_the_first_empty_one_on_the_k-mesh_deep_in_A_deep_in_B_and_at_the_lowest_place_eV": {"about": "The charged sheet bends the bands across this cell, which can narrow these by 1 eV or more, and in a squat cell its images can widen them. So they're neither the crystal's gap nor a lone defect's level.", "r²SCAN+rVV10": [3.56, 3.79, 3.68], "HSE06": [4.62, 4.84, 4.78], "with_the_walls_and_no_defect": {"r²SCAN+rVV10": 4.5, "HSE06": 5.62}}, "structure_in_r²SCAN+rVV10": {"about": "The atoms within 3.9 Å of the first-named part of the defect at the lowest of the wall's places, in Å from it.", "atoms": ["Al 0.000 0.000 0.000", "O 0.791 1.353 0.842", "O -1.526 -0.659 0.685", "O 0.851 -0.586 -1.479", "O 0.912 -1.254 0.960", "O -1.757 1.921 0.997", "O -1.733 -1.259 -1.834", "O 1.009 1.997 -1.809", "Zr 2.100 0.309 2.183", "Zr 2.146 -2.273 -0.269", "Hf -0.455 -2.227 2.180", "O 0.418 -0.457 3.183", "Zr -2.879 0.274 2.056", "O 3.406 -0.678 0.849", "Zr 2.092 0.435 -2.920", "Zr -2.846 -2.293 -0.427", "Hf -0.330 -2.290 -2.909", "Zr 2.217 2.958 -0.427", "Hf -0.400 3.083 2.094", "O -1.730 -3.344 0.953"]}, "notes_on_the_results": {"doubts": ["From 2 of its places all or part of the flat wall leant or moved, as it relaxed or in the search for lower forms.", "At its lowest place the wall is partway through a step. Holding it there costs more for a larger area, so the binding depends on the defects' spacing."]}, "run_times": ["r²SCAN+rVV10 relaxation of the unit cell in our DFT code, with starts or steps proposed by the learned potential PET-MAD, and its Berry phases (12 atoms): 55 s on 8 vCPUs (AMD EPYC).", "r²SCAN+rVV10 relaxations and elastic bands of a clean wall in our DFT code, with starts or steps proposed by the learned potential PET-MAD (108 atoms): 3,581 s on 8 vCPUs (AMD EPYC).", "r²SCAN+rVV10 single points in our DFT code, with a search for lower electronic states (108 atoms): 784 s on 8 vCPUs (AMD EPYC).", "r²SCAN+rVV10 relaxations and elastic bands of the clean wall in the defect's cell, in our DFT code, with starts or steps proposed by the learned potential PET-MAD (216 atoms): 1,965 s on 32 vCPUs (AMD EPYC).", "r²SCAN+rVV10 relaxations of the defect with the wall at one place, in our DFT code, with starts or steps proposed by the learned potential PET-MAD, 6 runs (215 atoms): 384 to 996 s each on 16 vCPUs (AMD EPYC).", "r²SCAN+rVV10 relaxations in our DFT code, where the defect's forms at the wall's places differed, from each other's, 2 runs (215 atoms): 1,778 to 3,221 s each on 16 vCPUs (AMD EPYC).", "a search by the learned potential PET-MAD for forms of the defect with one anion moved far, and r²SCAN+rVV10 relaxations in our DFT code of any low ones, 6 runs (215 atoms): 362 to 2,790 s each on 16 vCPUs (AMD EPYC, Intel Xeon).", "r²SCAN+rVV10 elastic bands of one step of the wall, in our DFT code, with starts or steps proposed by the learned potential PET-MAD, 2 runs (215 atoms): 3,176 to 4,553 s each on 16 vCPUs (AMD EPYC).", "r²SCAN+rVV10 single points in our DFT code, with a search for lower electronic states, 2 runs (215 to 216 atoms): 1,004 to 1,770 s each on 16 vCPUs (AMD EPYC).", "r²SCAN relaxation of the unit cell in our DFT code, with starts or steps proposed by the learned potential PET-MAD, and its Berry phases (12 atoms): 61 s on 8 vCPUs (AMD EPYC).", "r²SCAN single points in our DFT code, with a search for lower electronic states, 2 runs (215 to 216 atoms): 987 to 3,412 s each on 16 vCPUs (AMD EPYC, AMD EPYC 9755).", "PBEsol relaxation of the unit cell in our DFT code, with starts or steps proposed by the learned potential PET-MAD, and its Berry phases (12 atoms): 62 s on 8 vCPUs (AMD EPYC).", "PBEsol single points in our DFT code, with a search for lower electronic states, 2 runs (215 to 216 atoms): 329 to 446 s each on 16 vCPUs (Intel Xeon).", "LDA relaxation of the unit cell in our DFT code, with starts or steps proposed by the learned potential PET-MAD, and its Berry phases (12 atoms): 55 s on 8 vCPUs (AMD EPYC).", "LDA single points in our DFT code, with a search for lower electronic states, 2 runs (215 to 216 atoms): 239 to 436 s each on 16 vCPUs (AMD EPYC).", "HSE06 relaxation of the unit cell in our DFT code, with starts or steps proposed by the learned potential PET-MAD (12 atoms): 60 s on 8 vCPUs (AMD EPYC).", "HSE06 single points in our DFT code, with a search for lower electronic states (216 atoms): 147 s on one H200.", "HSE06 single points in our DFT code, with a search for lower electronic states (215 atoms): 197 s on one H100."]}